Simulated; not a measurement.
{"formula": "Sr8Fe2Ru2O13", "space_group": "C2/m", "property": "lattice thermal conductivity", "of": {"temperature_K": 300}, "method": {"name": "the phonons' Boltzmann equation with three-phonon, four-phonon and isotope scattering but none by spins, and wave-like tunnelling between branches, on forces from r²SCAN+U", "program": "The DFT code, phono3py 4.13 and FourPhonon 1.3, with our own scripts for the force constants", "known_error": "In our test of r²SCAN near 300 K on 44 crystals that are bonded in three dimensions, it lay typically 13% above single crystals' measured values and 50% above polycrystals', and one in ten was off by a factor of 2. None of those was a metal or a magnet, or held hydrogen."}, "notes": ["The crystal is taken as perfectly ordered, and any mixing of its elements on one kind of site, as in a solid solution, would usually lower the conductivity, and greatly if their masses differ widely.", "The conductivity is a mean over directions, for the perfect lattice as it is at 0 K, whether or not that survives to this temperature.", "The force constants were fitted to the forces in 70 randomly displaced supercells, with Born charges found by perturbation theory with PBEsol+U, on the crystal as relaxed in that, with a U of 3.5 eV on Fe and 3.5 eV on Ru.", "The forces are those of the antiferromagnetic state that was calculated, at 0 K. Heat that the spins carry is left out, and so is their scattering of phonons. That scattering would lower the lattice's part, above all where the spins are disordered. In our test at 300 K, MnF₂, MnO and MnTe, and NiO and Fe₂O₃ with a U, came out at 0.7 to 1.4 times their measured conductivities, but Cr₂O₃ at 3.4 times.", "The strongest bonds set the cubic forces' share, which says little of a loosely held atom.", "The carriers' medians are weighted by the heat that each mode carries, and that of the free path needn't be the product of the other two. These medians follow whichever modes still carry the heat, so more scattering can raise them.", "Branches are counted from the lowest at each wavevector.", "The phonons' mesh has 270 wavevectors, and a listed mode's share of the heat is that of all its equivalent wavevectors together. The modes nearest Γ also stand for the longer waves that the mesh misses, so their shares, and those of the lowest frequencies, depend on the mesh.", "Tunnelling between branches is in the conductivity, and is left out of the shares of the heat and of the medians.", "An element's sites are numbered in the order in which the structure lists them.", "The heat capacity and the diffusivity too are the vibrations' alone.", "Wavevectors q are in the reciprocal axes of the conventional cell.", "The remaining notes are on the crystal's structure and ground state.", "r²SCAN+U can choose the wrong magnetic order, or give one to a crystal that really has none."], "caution": "The crystal's structure or ground state is in some doubt; see the notes after the results.", "values": {"conductivity_W_per_m_K": 3.9, "conductivity_by_axis_W_per_m_K": {"a": 3.5, "b": 3.9, "c": 3.9}, "principal_conductivities_W_per_m_K": [3.4, 3.9, 4.3], "isotopically_pure_conductivity_W_per_m_K": 3.9, "conductivity_in_100_nm_grains_W_per_m_K": 2.8, "conductivity_by_axis_within_one_100_nm_grain_W_per_m_K": {"a": 2.6, "b": 2.8, "c": 2.9}, "frequency_below_which_heat_is_carried_in_100_nm_grains_cm-1": {"50%": 69, "90%": 214}, "percent_of_heat_by_the_lowest_three_branches_in_100_nm_grains": 62, "lattice_thermal_diffusivity_mm2_per_s": 1.6, "isochoric_heat_capacity_MJ_per_m3_K": 2.38, "heat_carriers": {"median_free_path_nm": 32, "median_speed_km_per_s": 3.0, "median_lifetime_ps": 10, "percent_of_heat_capacity_that_carries_half_the_heat": 0.57}, "frequency_below_which_heat_is_carried_cm-1": {"50%": 63, "90%": 167}, "percent_of_heat_by_frequency_cm-1": {"0 to 50": 37, "50 to 100": 43, "100 to 150": 8, "150 to 200": 4, "200 to 250": 2, "250 to 300": 1, "over 300": 4}, "percent_of_heat_by_branch": {"1": 18, "2": 29, "3": 26, "4": 3, "5": 4, "6": 1, "7 to 75": 20}, "modes_that_carry_the_most_heat": [{"branch": 3, "at": "q = (1/5, 1/3, 0)", "equivalent_wavevectors": 4, "frequency_cm-1": 63, "speed_km_per_s": 5.7, "lifetime_ps": 12, "percent_of_heat": 3.5}, {"branch": 3, "at": "q = (0, 1/3, 1/9)", "equivalent_wavevectors": 4, "frequency_cm-1": 69, "speed_km_per_s": 5.8, "lifetime_ps": 13, "percent_of_heat": 3.5}, {"branch": 3, "at": "q = (0, 1/3, 0)", "equivalent_wavevectors": 2, "frequency_cm-1": 53, "speed_km_per_s": 6.0, "lifetime_ps": 15, "percent_of_heat": 3.0}, {"branch": 3, "at": "q = (1/5, 1/3, −1/9)", "equivalent_wavevectors": 4, "frequency_cm-1": 64, "speed_km_per_s": 5.5, "lifetime_ps": 12, "percent_of_heat": 2.9}, {"branch": 2, "at": "q = (0, 0, 1/9)", "equivalent_wavevectors": 2, "frequency_cm-1": 24, "speed_km_per_s": 3.2, "lifetime_ps": 54, "percent_of_heat": 2.4}, {"branch": 2, "at": "q = (1/5, 0, −1/9)", "equivalent_wavevectors": 2, "frequency_cm-1": 23, "speed_km_per_s": 3.1, "lifetime_ps": 59, "percent_of_heat": 2.3}, {"branch": 3, "at": "q = (1/5, 0, 0)", "equivalent_wavevectors": 2, "frequency_cm-1": 35, "speed_km_per_s": 5.6, "lifetime_ps": 21, "percent_of_heat": 2.3}, {"branch": 3, "at": "q = (0, 0, 1/9)", "equivalent_wavevectors": 2, "frequency_cm-1": 45, "speed_km_per_s": 5.9, "lifetime_ps": 14, "percent_of_heat": 2.0}], "heat_capacity_weighted_anharmonic_linewidth_percent_of_frequency": 2.5, "cubic_forces_at_classical_thermal_displacements_percent_of_harmonic": 17, "four_phonon_percent_of_heat_carrying_phonons_scattering": 5, "tunnelling_percent_of_conductivity": 13}, "structure": {"cell": {"a": 11.691, "b": 12.908, "c": 5.385, "beta": 114.85}, "sites": [["Sr", "8j", 0.1229, 0.347, 0.8687], ["Sr", "8j", 0.1262, 0.1456, 0.3725], ["Fe", "4i", 0.1243, 0, 0.8734], ["Ru", "4i", 0.3766, 0, 0.6308], ["O", "2a", 0, 0, 0], ["O", "2b", 0, 0.5, 0], ["O", "2c", 0, 0, 0.5], ["O", "4i", 0.2669, 0, 0.2491], ["O", "8j", 0.1235, 0.337, 0.3702], ["O", "8j", 0.1369, 0.1556, 0.8636]], "relaxed_in": "r²SCAN+U (U = 2.5 eV on Fe)", "starting_structure": "a calculated one from the Alexandria database"}, "ground_state": {"method": "r²SCAN+U", "program": "dft", "energy_above_hull_meV_per_atom": 73, "magnetic_order": "antiferromagnetic"}, "notes_on_the_results": {"notes": ["The direction of the lowest principal value lies 19° from a.", "The conductivity would be 5% higher without four-phonon scattering, and unchanged in the relaxation-time approximation.", "Our own correction for the longest sound waves, which phono3py's mesh samples poorly, gives 15% of the conductivity.", "The grains' walls are taken to scatter every phonon. The conductivity in grains includes 0.52 W/(m K) of tunnelling, which was calculated again with the walls' scattering added to the modes' widths. The values by axis within one grain include tunnelling.", "Tunnelling isn't calculated again for the mean values without four-phonon scattering and with one isotope of each element, but is held at 0.52 W/(m K).", "By the fitted force constants, the lowest optical mode at Γ is 92 cm⁻¹, with 76% of its kinetic energy on Sr (52% on Sr2 and 24% on Sr1) and 12% on O; and the lowest mode of the waves that double the cell, at q = (1/2, 1/2, 0), is 55 cm⁻¹, with 60% of its kinetic energy on Sr (38% on Sr1 and 22% on Sr2), 24% on Ru and 15% on O. A mode can be low because its atoms are heavy, so these shares needn't show which atom is held most loosely.", "A separate calculation of its harmonic spectrum, by frozen waves, found no imaginary mode at its own wavevectors.", "The remaining notes are on the crystal's structure and ground state.", "Against the structure on which the magnetic orders were first compared, the lowest one's relaxation strains the crystal by up to 2.1% and shifts atoms by up to 0.06 Å.", "The crystal has moments on Ru, which has no U, and in our tests on such compounds the gap in r²SCAN+U was typically a third of HSE06's.", "The ground state leaves out spin–orbit coupling, which is strong on Ru, and can change or remove the moments, and with them the order and any gap."]}, "run_times": {"this_property": ["Drawing of randomly displaced supercells: 2 s on 4 vCPUs (AMD EPYC).", "r²SCAN+U single point, 74 runs (spin-polarised): from 17 s (75 atoms, 4 k-points) to 6.8 min (125 atoms, 2×2×2 k-mesh) on 16 vCPUs, summing to 1.7 h.", "PBEsol+U single point, 2 runs (25 atoms, 36 k-points, spin-polarised): 35 to 37 s each on 4 vCPUs (AMD EPYC).", "PBEsol+U single point (25 atoms, 105 k-points, spin-polarised): 28 s on 16 vCPUs (AMD EPYC).", "PBEsol+U search for the lowest filling of the orbitals (25 atoms, 12 k-points, spin-polarised, light settings): 93 s on 4 vCPUs (AMD EPYC).", "PBEsol+U relaxation (25 atoms, 36 k-points, spin-polarised, 8 steps): 98 s on 16 vCPUs (Intel Xeon).", "PBEsol+U single point with band energies, 3 runs (25 atoms, 105 k-points, spin-polarised): from 32 s (bands at 25 k-points) to 64 s (bands at 68 k-points) on 16 vCPUs (AMD EPYC), summing to 2.1 min.", "PBEsol+U DFPT permittivity and Born charges with their ground state (25 atoms, 45 k-points, further k-points of its own for the field's response, spin-polarised): 3.5 min on 16 vCPUs (AMD EPYC).", "phono3py and FourPhonon, phonon Boltzmann transport with three-phonon scattering and randomly sampled four-phonon processes, after a fit of force constants to given forces (25 atoms, 270 three-phonon q-points): 9.0 min on 16 vCPUs (Intel Xeon).", "Together these used 33 vCPU-hours."]}}